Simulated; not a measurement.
{"formula": "AgPu(PO4)2", "space_group": "P-1", "property": "refractive index and optical absorption", "method": {"name": "r²SCAN by independent particles, moved to HSE06's gap, without excitons, local fields, phonons or spin–orbit coupling", "program": "dft", "known_error": "We have no test on magnets, and in our tests on 54 other crystals with direct gaps over 1.2 eV, it missed the refractive index measured below the gap by 3% on average."}, "notes": ["Spin–orbit coupling, which is left out, splits a partly filled f shell, and may change the gap and this spectrum markedly.", "The onsets share the error of HSE06's gap. We have no test on such magnets, and in our tests on four magnetic dioxides of actinides HSE06 missed the measured gap by 0.3 eV on average.", "The remaining notes are on the crystal's structure and ground state.", "A partly filled 5f shell has several states in r²SCAN, and a calculation can end in one that is up to 0.1 eV per atom above the lowest, with another gap and another ranking of the magnetic orders. An order of the 5f electrons can distort a crystal far more here than it really does: in our tests it strained a cubic one by 3.5%.", "r²SCAN puts the filled 5f levels of plutonium too high and the empty ones too low, so the real gap may be much wider than r²SCAN's, as it was by 1.5 to 2 eV in our tests of three dioxides.", "r²SCAN can choose the wrong magnetic order, or give one to a crystal that really has none."], "caution": "Some of these results are doubtful; see the notes after them.", "structure": {"cell": {"a": 4.736, "b": 5.512, "c": 7.562, "alpha": 78.89, "beta": 87.09, "gamma": 65.6}, "sites": [["Ag", "1a", 0, 0, 0], ["Pu", "1b", 0, 0, 0.5], ["P", "2i", 0.361, 0.3115, 0.7369], ["O", "2i", 0.2287, 0.2533, 0.9179], ["O", "2i", 0.264, 0.2116, 0.5837], ["O", "2i", 0.2746, 0.8418, 0.2541], ["O", "2i", 0.279, 0.6175, 0.6817]], "relaxed_in": "r²SCAN", "starting_structure": "a calculated one from the Alexandria database"}, "values": {"refractive_index_at_long_wavelengths": 1.89, "electronic_permittivity": 3.58, "refractive_index_at_589_nm": 2.03, "refractive_index_at_589_nm_by_polarisation": {"at 58° from a": 1.84, "at 41° from a": 2.03, "at 47° from b": 2.2}, "birefringence_at_long_wavelengths": 0.214, "birefringence_at_589_nm": 0.363, "abbe_number": null, "onset_of_direct_absorption_at_1_per_μm_eV": 2.36, "onset_above_band_gap_eV": 0.07, "onset_of_direct_absorption_at_10_per_μm_eV": 2.76, "direct_absorption_at_589_nm_per_μm": 0, "efficiency_of_an_ideal_solar_cell_0.5_μm_thick_by_direct_absorption_percent": 14.0}, "ground_state": {"method": "r²SCAN", "program": "dft", "energy_above_hull_meV_per_atom": 45, "magnetic_order": "antiferromagnetic", "kind_of_order_is_decided_in_this_method": false}, "notes_on_the_results": {"notes": ["Every transition is moved up by 1.39 eV, which makes the least direct gap 2.36 eV, as in HSE06. The band gap in HSE06 is 2.30 eV, and without phonons nothing is absorbed between the two.", "The transition across r²SCAN's least direct gap is forbidden or nearly so: its Kane energy 2|p|²/m is under 0.01 eV. No transition at that point up to 3.0 eV higher has a mean Kane energy of 1 eV.", "Some polarisation reaches 1 per μm at 2.36 eV, and at 2.72 eV all of them do, a spread of 0.36 eV. The first polarisation lies at 11° from a and the last at 49° from a, 60° apart. In between, the strongest absorption falls back to 1.9 per μm, at 2.45 eV.", "Up to 9 eV, the mean ε₂, smoothed by 0.1 eV, has peaks of 1.1 at 2.8 eV, 2.3 at 3.5 eV, 1.9 at 4.9 eV and 2.1 at 8.0 eV.", "The mean index rises by 0.2143 from 656 to 486 nm, for an Abbe number of 4.8, which doesn't count, since the crystal absorbs at or near those wavelengths.", "Sunlight (AM1.5G) offers 9.0 mA/cm² above the band gap of 2.30 eV, of which a film 500 nm thick on a mirror, with no reflection at its front, absorbs 7.6 by direct transitions. With only the radiative loss of a perfect absorber with that gap, a film's efficiency would be 14.0%. That is as uncertain as the absorption near the edge.", "The shift exceeds the gap that it corrects, so the strength of the absorption near the edge is uncertain. Where that absorption is strong, the index is uncertain too, even at long wavelengths. In a magnet one shift for all transitions is crude, and those within an ion's own shell, which colour many such crystals, are missing. Local fields, which are strong in a molecule or a molecular ion, would lower the index most along its bonds, and can halve the birefringence. With Pu, spin–orbit coupling could lower the edge by anything from almost nothing to about 1.2 eV, and no value from this spectrum is corrected for that. If p, d or f levels of Pu form a band edge, spin–orbit coupling mixes them, which can brighten a weak or forbidden transition, though not one that parity forbids, and can shrink the spread between polarisations. r²SCAN misplaces the f levels of Pu, so the transitions from or to them are unreliable.", "The remaining notes are on the crystal's structure and ground state.", "The crystal's relaxation began in space group C2/m with 12 atoms in the primitive cell, and didn't keep that symmetry.", "The ground state's moments on plutonium are the spins alone, without the orbital moments that spin–orbit coupling brings. The real moments on plutonium, and their order, may be quite different, or they may vanish.", "Against the structure on which the magnetic orders were first compared, the lowest one's relaxation strains the crystal by up to 11.4% and shifts atoms by up to 0.41 Å.", "A further run with spin–orbit coupling ended with markedly other moments than the ground state's, which may or may not be the coupling's doing."]}, "run_times": {"this_property": ["HSE06 single point with band energies, 2 runs (24 atoms, 24 k-points, bands at 5 k-points, spin-polarised): 7.3 to 13 min each on 16 vCPUs.", "PBEsol+U single point, 2 runs (24 atoms, 8 k-points, spin-polarised): 22 to 43 s each on 4 vCPUs (Intel Xeon).", "PBEsol+U search for the lowest filling of the orbitals (24 atoms, 8 k-points, spin-polarised, light settings): 97 s on 4 vCPUs (Intel Xeon).", "r²SCAN single point with independent-particle optics, 2 runs (24 atoms, 120 k-points, spin-polarised): 4.8 min (1 k-point for the optics, 56 empty bands) and 37 min (99 empty bands, k·p interpolation between the k-points) on 16 vCPUs (Intel Xeon).", "Together these used 17 vCPU-hours."]}}